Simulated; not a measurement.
{"formula": "Mg2Ti5C3", "space_group": "R-3m", "property": "optical response and colour of a metal", "method": {"name": "r²SCAN", "program": "dft", "known_error": "In our tests on 21 metals, its reflectance near 633 nm missed the measured one by 4 percentage points in the median, but by 19 to 28 in copper, TiN and AuAl₂, and in an earlier test by 38 in VN."}, "notes": ["The spectrum is that of independent particles, without local fields or spin–orbit coupling. The free electrons' damping isn't calculated, but taken as 0.1 eV. The transitions between bands are smeared by 0.1 eV, and their lifetimes, which would smooth peaks and dips, are left out.", "A reflectance is a flat surface's at normal incidence, and the colour is that of its mirror reflection in daylight. They and ε are means over polarisations. The film is free-standing and has that mean ε, and the sunlight is AM1.5G. The sphere is far smaller than the wavelength, and a value for a range is a mean over photon energy. The dip is the lowest clear local minimum from 390 to 750 nm, and its place is only rough.", "The lowest plasmon is taken as the first energy at which ε₁ rises through zero with an ε₂ under 2, or under 5 if that zero is sharp. The strongest peak of energy loss can lie far higher. Over 8 eV ε₁ often grazes zero, so the plasmon can be many eV wide, and another zero could have counted. Its energy hasn't been tested against measurement."], "structure": {"cell": {"a": 3.093, "c": 52.216}, "sites": [["Mg", "6c", 0, 0, 0.0953], ["Ti", "3a", 0, 0, 0], ["Ti", "6c", 0, 0, 0.1882], ["Ti", "6c", 0, 0, 0.2885], ["C", "3b", 0, 0, 0.5], ["C", "6c", 0, 0, 0.3582]], "relaxed_in": "r²SCAN", "starting_structure": "a calculated one, made by putting other elements into a structure from the Materials Project or the Crystallography Open Database and relaxing it with the learned potential PET-OMat"}, "values": {"unscreened_plasma_energy_of_free_electrons_eV": 3.32, "least_unscreened_plasma_energy_over_polarisations_eV": 1.5, "polarisation_of_plasmon_and_onset": "across c", "lowest_plasmon_eV": 11.94, "interband_onset_eV": null, "reflectance_percent": {"450 nm": 41, "550 nm": 43, "633 nm": 45, "650 nm": 44}, "permittivity_at_633_nm": {"ε1": 3.3, "ε2": 15}, "dip_in_reflectance": {"wavelength_nm": 500, "reflectance_percent": 37}, "interband_ε2": {"0.5 eV": 58, "0.75 eV": 28, "1 eV": 23, "1.25 eV": 19, "1.5 eV": 16, "2 eV": 15, "3 eV": 14, "5 eV": 8.3}, "colour_CIELAB": {"L*": 71, "a*": 4, "b*": 2, "C*": 5}, "sunlight_absorbed_by_an_opaque_piece_percent": 49, "daylight_through_a_10_nm_film_percent": 35, "width_of_hyperbolic_range_eV": 0.0, "absorption_of_a_small_sphere_in_water_um2_per_um3": {"400 to 700 nm": 15, "700 to 1350 nm": 7.8}, "mean_interband_ε2_from_800_to_2500_nm": 26}, "ground_state": {"method": "r²SCAN", "program": "dft", "energy_above_hull_meV_per_atom": 32, "magnetic_order": "none"}, "notes_on_the_results": {"notes": ["The free electrons' plasma energy is 3.32 eV (3.9 across c and 1.5 along c). The plasmon is given for light polarised across c, where the crystal conducts best. That polarisation's ε₁ first rises through zero at 1.67 eV, but with an ε₂ of 11 that is too damped to count as a plasmon. The lowest zero that is sharp, or has little loss, is the plasmon at 11.94 eV.", "Up to 8 eV, the mean ε₂ of the transitions between bands has local peaks of 14 at 3.1 eV and 11 at 5.4 eV. For light polarised across c, the ε₂ of the transitions between bands is already over 1 at 0.3 eV, the lowest energy that is looked at, so no onset is given. A clear window, in which it stays under 1 just above the plasmon, is looked for only where the plasmon lies under 5 eV.", "At 633 nm, depending on the polarisation, it reflects 42% across c and 51% along c, a contrast of 9 points.", "Between 0.5 and 5 eV, a small sphere of it in water absorbs with its most prominent peak at 4.96 eV, where its cross-section for each volume is 57 μm² per μm³ and ε is −0.72 + 7.7i for the polarisation that absorbs most. The sphere's plasmon needs ε₁ near −3.5 and a small ε₂.", "From 0.63 eV to 1.67 eV, ε₁ is negative for one polarisation and positive for another, and that is the widest of several such stretches. But to count as hyperbolic it has to be larger in size than ε₂ in both, and no such range is 0.05 eV wide. Within that stretch it comes nearest at 0.86 eV, where ε is −20 + 30i across c and 12 + 19i along c."]}, "run_times": {"this_property": ["r²SCAN single point with independent-particle optics (10 atoms, 392 k-points, 118 bands, k·p interpolation between the k-points): 58 s on 4 vCPUs (AMD EPYC)."]}}